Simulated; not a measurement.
{"formula": "Sr2InGaTe5", "space_group": "Cmc2_1", "property": "Bader charges", "method": {"name": "r²SCAN+rVV10, with Bader's analysis of the density", "program": "our DFT code", "known_error": "In our tests on over 100 crystals, our DFT code's and VASP's mean charges of an element differed by 0.01 e in the median, and by about 0.3 e at most, in perchlorates, where our DFT code's match a calculation with all the electrons."}, "notes": ["Sites are numbered by element in the order of the structure's list, and are given only where an element's atoms differ by 0.05 e or more.", "A Bader charge is not an oxidation state: in a salt it's usually smaller, and in an alloy it also counts how the atoms share the space.", "Our own script averages the atoms' charges, and gives any maximum of the density on a bond between two like atoms of a non-metal or metalloid to those atoms.", "The values leave out spin–orbit coupling.", "The remaining notes are on the crystal's structure and ground state.", "Without spin–orbit coupling, a narrow gap in r²SCAN+rVV10 of a compound of Sb, Te, Hg or Tl can be too wide as well as too narrow.", "With spin–orbit coupling a gap in r²SCAN+rVV10 is usually too narrow, so it needn't be nearer the real one than the gap without."], "structure": {"cell": {"a": 4.295, "b": 20.667, "c": 13.252}, "sites": [["Sr", "4a", 0, 0.1128, 0], ["Sr", "4a", 0, 0.1174, 0.3803], ["In", "4a", 0, 0.2274, 0.6544], ["Ga", "4a", 0, 0.4349, 0.2303], ["Te", "4a", 0, 0.0425, 0.619], ["Te", "4a", 0, 0.2804, 1.0028], ["Te", "4a", 0, 0.3143, 0.3009], ["Te", "4a", 0, 0.3613, 0.6874], ["Te", "4a", 0, 0.4949, 0.4015]], "relaxed_in": "r²SCAN+rVV10", "starting_structure": "a calculated one from the Alexandria database"}, "values": {"mean_charges_e": {"Sr": 1.49, "In": 0.9, "Ga": 0.68, "Te": -0.91}, "charges_of_unlike_sites_e": {"Te1": -0.7, "Te2": -0.95, "Te3": -0.77, "Te4": -1.11, "Te5": -1.04}, "mean_basin_volumes_Å3": {"Sr": 20.7, "In": 21.0, "Ga": 17.5, "Te": 42.8}}, "ground_state": {"method": "r²SCAN+rVV10", "program": "our DFT code", "energy_above_hull_meV_per_atom": 38, "magnetic_order": "none"}, "run_times": {"this_property": ["Our DFT code, r²SCAN+rVV10 single point with Bader charges (18 atoms, 81 k-points): 32 s on 16 vCPUs (AMD EPYC)."]}}